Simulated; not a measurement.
{"formula": "C26H20N2O2S4", "space_group": "P-1", "property": "electric field gradients and quadrupole couplings", "method": {"name": "r²SCAN+rVV10", "program": "dft", "known_error": "In our tests on 74 crystals, 83 quadrupole couplings of various elements lay typically 10% from the measured ones, and within 25% four times in five, though small ones can be far off."}, "notes": ["The gradients are for atoms at rest. Vzz is the tensor's principal value of largest size. A coupling is the size of eQVzz/h, for the isotope's tabulated quadrupole moment Q (Stone, IAEA, INDC(NDS)-0833, 2021). A site's number counts its element's sites in the structure's order.", "Our tests had no ²H, and no ¹⁴N in a molecule. Where water or a CH₃, NH₃ or NH₄ group turns, a measured coupling is an average, and can be far smaller."], "caution": "Some of these results are doubtful; see the notes after them.", "structure": {"cell": {"a": 7.132, "b": 7.557, "c": 10.923, "alpha": 104.39, "beta": 101.98, "gamma": 89.82}, "sites": [["C", "2i", 0.0039, 0.4631, 0.4375], ["C", "2i", 0.0699, 0.3518, 0.2173], ["C", "2i", 0.0788, 0.0579, 0.5397], ["C", "2i", 0.0795, 0.1374, 0.6724], ["C", "2i", 0.0799, 0.9032, 0.2767], ["C", "2i", 0.1528, 0.6561, 0.6546], ["C", "2i", 0.2307, 0.0153, 0.3528], ["C", "2i", 0.2349, 0.8338, 0.8849], ["C", "2i", 0.2356, 0.0956, 0.4866], ["C", "2i", 0.2355, 0.2542, 0.7481], ["C", "2i", 0.3455, 0.7326, 0.9787], ["C", "2i", 0.3881, 0.2906, 0.6952], ["C", "2i", 0.3889, 0.2122, 0.5661], ["H", "2i", 0.0773, 0.8421, 0.1752], ["H", "2i", 0.1472, 0.9361, 0.9324], ["H", "2i", 0.2353, 0.317, 0.8489], ["H", "2i", 0.2485, 0.6591, 0.0163], ["H", "2i", 0.331, 0.9006, 0.8425], ["H", "2i", 0.3511, 0.0464, 0.3138], ["H", "2i", 0.4395, 0.6363, 0.9323], ["H", "2i", 0.4349, 0.8311, 0.0604], ["H", "2i", 0.5076, 0.3818, 0.7554], ["H", "2i", 0.5074, 0.2406, 0.5247], ["O", "2i", 0.3008, 0.702, 0.6295], ["N", "2i", 0.1055, 0.7109, 0.7754], ["S", "2i", 0.1672, 0.3063, 0.0898], ["S", "2i", 0.1914, 0.4909, 0.3654]], "relaxed_in": "r²SCAN+rVV10", "starting_structure": "a measured one from the Crystallography Open Database"}, "values": {"sites": {"C1": {"Vzz_1e21_V_per_m2": -1.77, "asymmetry": 0.18}, "C2": {"Vzz_1e21_V_per_m2": 2.19, "asymmetry": 0.9}, "C3": {"Vzz_1e21_V_per_m2": 2.64, "asymmetry": 0.03}, "C4": {"Vzz_1e21_V_per_m2": 2.83, "asymmetry": 0.12}, "C5": {"Vzz_1e21_V_per_m2": 2.78, "asymmetry": 0.38}, "C6": {"Vzz_1e21_V_per_m2": 2.73, "asymmetry": 0.77}, "C7": {"Vzz_1e21_V_per_m2": 2.89, "asymmetry": 0.34}, "C8": {"Vzz_1e21_V_per_m2": 3.97, "asymmetry": 0.26}, "C9": {"Vzz_1e21_V_per_m2": 2.88, "asymmetry": 0.16}, "C10": {"Vzz_1e21_V_per_m2": 2.66, "asymmetry": 0.23}, "C11": {"Vzz_1e21_V_per_m2": 0.97, "asymmetry": 0.36}, "C12": {"Vzz_1e21_V_per_m2": 3.03, "asymmetry": 0.12}, "C13": {"Vzz_1e21_V_per_m2": 3.01, "asymmetry": 0.1}, "H1": {"Vzz_1e21_V_per_m2": 2.82, "asymmetry": 0.07, "isotope": "2H", "quadrupole_coupling_size_MHz": 0.195, "highest_NQR_line_MHz": 0.149}, "H2": {"Vzz_1e21_V_per_m2": 2.65, "asymmetry": 0.08, "isotope": "2H", "quadrupole_coupling_size_MHz": 0.183, "highest_NQR_line_MHz": 0.141}, "H3": {"Vzz_1e21_V_per_m2": 2.87, "asymmetry": 0.07, "isotope": "2H", "quadrupole_coupling_size_MHz": 0.198, "highest_NQR_line_MHz": 0.152}, "H4": {"Vzz_1e21_V_per_m2": 2.76, "asymmetry": 0.02, "isotope": "2H", "quadrupole_coupling_size_MHz": 0.191, "highest_NQR_line_MHz": 0.144}, "H5": {"Vzz_1e21_V_per_m2": 2.69, "asymmetry": 0.08, "isotope": "2H", "quadrupole_coupling_size_MHz": 0.186, "highest_NQR_line_MHz": 0.143}, "H6": {"Vzz_1e21_V_per_m2": 2.84, "asymmetry": 0.07, "isotope": "2H", "quadrupole_coupling_size_MHz": 0.196, "highest_NQR_line_MHz": 0.15}, "H7": {"Vzz_1e21_V_per_m2": 2.78, "asymmetry": 0.03, "isotope": "2H", "quadrupole_coupling_size_MHz": 0.192, "highest_NQR_line_MHz": 0.146}, "H8": {"Vzz_1e21_V_per_m2": 2.81, "asymmetry": 0.03, "isotope": "2H", "quadrupole_coupling_size_MHz": 0.194, "highest_NQR_line_MHz": 0.147}, "H9": {"Vzz_1e21_V_per_m2": 2.82, "asymmetry": 0.07, "isotope": "2H", "quadrupole_coupling_size_MHz": 0.195, "highest_NQR_line_MHz": 0.15}, "H10": {"Vzz_1e21_V_per_m2": 2.82, "asymmetry": 0.07, "isotope": "2H", "quadrupole_coupling_size_MHz": 0.195, "highest_NQR_line_MHz": 0.15}, "O": {"Vzz_1e21_V_per_m2": -14.2, "asymmetry": 0.08, "isotope": "17O", "quadrupole_coupling_size_MHz": 8.81, "highest_NQR_line_MHz": 2.64}, "N": {"Vzz_1e21_V_per_m2": -6.05, "asymmetry": 0.14, "Vzz_axis": "at 89° to its shortest bond (to C)", "isotope": "14N", "quadrupole_coupling_size_MHz": 2.99, "highest_NQR_line_MHz": 2.35}, "S1": {"Vzz_1e21_V_per_m2": -20.9, "asymmetry": 0.63, "isotope": "33S", "quadrupole_coupling_size_MHz": 35.0, "highest_NQR_line_MHz": 18.6}, "S2": {"Vzz_1e21_V_per_m2": 18.7, "asymmetry": 0.89, "isotope": "33S", "quadrupole_coupling_size_MHz": 31.4, "highest_NQR_line_MHz": 17.6}}}, "ground_state": {"method": "r²SCAN+rVV10", "program": "dft", "energy_above_hull_meV_per_atom": 167, "magnetic_order": "none"}, "notes_on_the_results": {"notes": ["By Löwdin's projections, N's p orbital along the axis of Vzz holds 1.49 electrons, and the two across it 1.19 each on average. These counts move charge from anions to cations, so they compare only between sites with like neighbours, and to about 0.03 electron. In our tests such counts followed large changes of a gradient, but not always those of about 10%.", "Where the asymmetry is near 1, Vzz's sign and axis say little.", "The remaining notes are on the crystal's structure and ground state.", "Its volume ends 6% smaller than in the measured structure from which it began. The calculation leaves out thermal and zero-point expansion.", "In our tests on crystals of molecules, so narrow a gap in r²SCAN+rVV10 was typically 25 to 40% narrower than HSE06's, which may itself be too narrow."]}, "run_times": {"this_property": ["r²SCAN+rVV10 single point with electric field gradients (54 atoms, 80 k-points): 31 s on 16 vCPUs (Intel Xeon).", "r²SCAN+rVV10 single point (54 atoms, 80 k-points): 45 s on 16 vCPUs (Intel Xeon).", "Together these used 20 vCPU-minutes."]}}